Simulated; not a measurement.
{"formula": "LaNiO2", "space_group": "P4/mmm", "property": "relaxed structure and ground state", "method": {"name": "optB88-vdW", "program": "VASP 6.6.1", "in_general": "The crystal is relaxed with density functional theory in VASP, a plane-wave PAW code, using optB88-vdW, a nonlocal van der Waals functional, with spin. DFT starts from a learned potential's guess (PET-MAD or PET-OMat) where that lies near the starting structure, and from the starting structure too where the guess goes far. A few collinear magnetic orders are tried wherever a moment survives, and the relaxation keeps the starting symmetry unless such an order lowers it. All this is at 0 K, for perfectly ordered crystals, without zero-point energy, spin–orbit coupling or a Hubbard U. VASP gives the energies, forces and stresses, and our own optimiser moves the atoms and the cell, with the stress corrected for the finite cutoff.", "caveats": ["This functional's exchange is a GGA's, which makes a magnetic insulator's gap far too narrow, or closes it. In our test rev-vdW-DF2 gave NiCl₂ 1.0 eV, where HSE06 gave 4.2.", "The ground state's runs didn't search the filling of the open d or f shell, so a state of lower energy, perhaps with a gap, may have been missed."]}, "notes": ["This functional's exchange is a GGA's, which makes a magnetic insulator's gap far too narrow, or closes it. In our test rev-vdW-DF2 gave NiCl₂ 1.0 eV, where HSE06 gave 4.2."], "caution": "Some of these results are doubtful; see the notes after them.", "structure": {"cell": {"a": 3.956, "c": 3.371}, "sites": [["La", "1a", 0, 0, 0], ["Ni", "1d", 0.5, 0.5, 0.5], ["O", "2e", 0, 0.5, 0.5]], "relaxed_in": "optB88-vdW", "starting_structure": "a calculated one from the Materials Project", "before_relaxation": {"space_group": "P4/mmm", "cell": {"a": 4.002, "c": 3.339}, "sites": [["La", "1a", 0, 0, 0], ["Ni", "1d", 0.5, 0.5, 0.5], ["O", "2e", 0, 0.5, 0.5]]}}, "values": {"volume_Å3_per_atom": 13.19, "density_g_per_cm3": 7.23, "formation_energy_eV_per_atom": -2.427, "band_gap_eV": 0.0, "magnetic_order": "antiferromagnetic", "net_spin_moment_μB_per_formula_unit": 0.0, "largest_atomic_spin_moment_μB": 0.65}, "notes_on_the_results": {"notes": ["Relaxed LaNiO₂: space group P4/mmm, 4 atoms in the primitive cell, 13.19 Å³ per atom, 7.23 g/cm³", "Neighbours: La has 8 O at 2.60 Å and 8 Ni at 3.27 Å [LaO₈ cube]. Ni has 4 O at 1.98 Å and 8 La at 3.27 Å. O has 2 Ni at 1.98 Å (180° apart) and 4 La at 2.60 Å. The shortest La–La distance is 3.37 Å and Ni–Ni 3.37 Å.", "Formation energy: −2.427 eV per atom, from double hcp La (space group P6_3/mmc), ferromagnetic fcc Ni (space group Fm-3m) and O₂ molecules.", "Magnetism: antiferromagnetic, with no net moment. Spins are opposed in all of the Ni–Ni pairs at 3.37 Å and in all at 3.96 Å. The spins form alternating (111) layers, 2.2 Å apart. The pairs that O bridges at over 140° are Ni–O–Ni at 3.96 Å (180°), all opposed. The moments within atomic spheres, whose radii are about 0.4 of each atom's shortest bond and so grow with it, are Ni ±0.65 μB.", "This is the lowest state found from nine collinear starts. On the structure relaxed from parallel spins, rougher runs with fewer k-points give the states these energies in meV per Ni, by the share of Ni–Ni pairs that are opposed: half at 3.38 Å and all at 3.94 Å, −69; this order (all at 3.38 Å and all at 3.94 Å), −68; none at 3.38 Å and all at 3.94 Å, −67; parallel (0.2 μB on Ni), −10.5; no moments, 0. With each relaxed and with the full k-points, this state lies 63 meV per Ni below the state without moments. The order that is lowest in the list has no final run to set against this one, so the pattern of the opposed spins is in doubt. The list leaves out further states, from −9.2 up.", "Band gap (optB88-vdW): none, as the valence and conduction bands overlap, by at least 0.42 eV. The density of states at the Fermi level, averaged over about 0.1 eV, is 0.14 per eV per atom."], "on_the_method": {"caveats": ["The order that is lowest in the list has no final run to set against this one, so the pattern of the opposed spins is in doubt."]}}, "run_times": {"this_calculation": ["VASP, optB88-vdW single point, 12 runs: from 17 s (4 atoms, 250 k-points, light settings) to 10 min (4 atoms, 2,000 k-points, spin-polarised) on 16 vCPUs, summing to 29 min.", "VASP, optB88-vdW single point (16 atoms, 64 k-points, spin-polarised, light settings): 2.1 min on 32 vCPUs (AMD EPYC).", "The learned potential PET-OMat, finite-difference Hessian to precondition DFT's relaxation, 9 runs: from 7 s (8 atoms) to 9 s (4 atoms) on 4 vCPUs, summing to 69 s.", "VASP, optB88-vdW relaxation, 12 runs: from 3.4 min (4 atoms, 360 k-points, spin-polarised, 3 steps) to 30 min (4 atoms, 2,000 k-points, 6 steps) on 16 vCPUs (AMD EPYC), summing to 1.8 h.", "VASP, optB88-vdW single point with band energies (8 atoms, 432 k-points, bands at 481 k-points, spin-polarised): 21 min on 16 vCPUs (AMD EPYC).", "Together these used 43 vCPU-hours."]}}